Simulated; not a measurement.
{"formula": "YPdP", "space_group": "P6_3/mmc", "property": "relaxed structure and formation energy", "method": {"name": "r²SCAN", "program": "dft", "known_error": "On compounds other than oxides and halides in our tests, it missed measured formation enthalpies by 0.06 eV per atom and volumes by 1.6% on average. Its competing phases and elements may have used any of our builds. Put on one zero, their energies agreed within 0.13 meV per atom in nine of ten, but about one magnetic run in fifty ended in another state."}, "notes": ["A learned potential took the relaxation's first steps, and DFT finished it. No distortion of lower symmetry was looked for, except any that an order of spins or orbitals brings, so the crystal may be unstable against one.", "The hull is built from a list of measured and predicted phases of these elements, in the same method. Most of those were relaxed by a learned potential and then loosely by DFT, which in a few left the potential's cell as it was.", "In our tests the cohesive energies of 22 transition metals missed by 0.4 eV per atom on average, and a compound carries its elements' errors in proportion.", "The states at the Fermi level are averaged over about 0.1 eV.", "The formation energy is relative to hcp Y (ferromagnetic in r²SCAN, unlike the real metal; the moments lower that metal by about 40 meV per Y atom), fcc Pd (ferromagnetic in r²SCAN, unlike the real metal; the moments lower that metal by about 10 meV per Pd atom) and black P (measured enthalpies usually start from red P or else from white P, which lies higher)."], "values": {"formation_energy_eV_per_atom": -1.381, "energy_above_hull_meV_per_atom": 6, "cohesive_energy_eV_per_atom": 5.25, "band_gap_eV": 0.0, "states_at_fermi_level_per_eV_per_atom": 0.33, "unenhanced_sommerfeld_coefficient_mJ_per_K2_per_mol_of_atoms": 0.78, "density_g_per_cm3": 6.66, "volume_Å3_per_atom": 18.79, "magnetic_order": "none", "dimensions_of_bonding": 3, "is_polar": false, "nearest_neighbours_Å": {"Pd–P": 2.4, "Y–Pd": 3.05}, "neighbours": {"Y": "6 Pd at 3.05 Å and 6 P at 3.05 Å [YP₆ octahedron, angles 86 to 94°]", "Pd": "3 P at 2.40 Å and 6 Y at 3.05 Å [PdP₃ trigonal plane]", "P": "3 Pd at 2.40 Å and 6 Y at 3.05 Å"}, "shortest_distances_of_other_pairs_Å": {"Y–Y": 3.78}, "lowest_mixture_of_other_formulas": [{"formula": "YP", "space_group": "Fm-3m", "share_of_atoms": 0.521, "formation_energy_eV_per_atom": -1.872, "structure_is_from": "the Materials Project"}, {"formula": "Y3Pd20P6", "space_group": "Fm-3m", "share_of_atoms": 0.302, "formation_energy_eV_per_atom": -0.766, "structure_is_by_analogy": true}, {"formula": "Y4Pd12P", "space_group": "Im-3m", "share_of_atoms": 0.177, "formation_energy_eV_per_atom": -0.929, "structure_is_from": "Alexandria"}], "energy_above_that_mixture_meV_per_atom": -10}, "structure": {"cell": {"a": 4.15, "c": 7.559}, "sites": [["Y", "2a", 0, 0, 0], ["Pd", "2c", "1/3", "2/3", 0.25], ["P", "2d", "1/3", "2/3", 0.75]], "relaxed_in": "r²SCAN", "before_relaxation": {"source": "a calculated one from the Alexandria database", "space_group": "P6_3/mmc", "cell": {"a": 4.176, "c": 7.555}, "sites": [["Y", "2a", 0, 0, 0], ["Pd", "2c", "1/3", "2/3", 0.25], ["P", "2d", "1/3", "2/3", 0.75]]}}, "notes_on_the_results": {"notes": ["Through its 6 P, Y shares faces with 2 Y, edges with 6 Y and 6 Pd, and corners with 12 Y (Y–P–Y 134°) and 6 Pd. Through its 3 P, Pd shares edges with 6 Y, and corners with 6 Y and 6 Pd (Pd–P–Pd 120°).", "The crystal lies 6 meV per atom above another structure of this formula, one built by analogy with a form of YNiP, in space group P6_3/mmc too but with its atoms arranged differently. That structure has a formation energy of −1.387 eV per atom and 18.8 Å³ per atom, and is listed with 12 atoms in its primitive cell. On its own mesh of k-points, that structure's gap is zero in r²SCAN.", "The relaxed crystal is itself among the listed phases, one built by analogy with a form of GdPdP.", "No lower state came from starting with parallel spins."]}, "run_times": {"relaxation_and_ground_state": ["The learned potential PET-MAD, first guess at the structure, which DFT may not use (6 atoms): 12 s on 4 vCPUs (AMD EPYC).", "r²SCAN single point, 5 runs (6 atoms): from 6 s (405 k-points, light settings) to 10 s (1,008 k-points) on 4 vCPUs (AMD EPYC), summing to 39 s.", "r²SCAN relaxation (6 atoms, 405 k-points, 5 steps): 13 s on 4 vCPUs (AMD EPYC).", "r²SCAN single point with band energies (6 atoms, 600 k-points, bands at 168 k-points): 12 s on 4 vCPUs (AMD EPYC).", "Together these used 5.1 vCPU-minutes."]}}